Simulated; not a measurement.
{"material": "amorphous SiO₂/largely crystalline HfO₂ with an oxide layer of Pm", "family": "dipole layers between amorphous silica and largely crystalline hafnia", "design": {"dopant": "Pm", "codopant": null, "share": 50}, "added_cations_1e14_per_cm2": {"Pm": 7.26}, "method": "Learned potentials made this structure. NEP89 quenched the two films, and PET-MAD relaxed them, and then, with every mass set to 25 u, melted the middle of the stack at 5000 K, held it at 3200 K for 4.5 ps, cooled it to 1400 K in 9 ps and then to 100 K, and relaxed it. r²SCAN in our DFT code at 500 eV (PAW, Γ point, dipole correction) then relaxed it for up to 12 steps, towards 0.12 eV/Å. Atoms tagged 0 stayed where the potentials put them, and those tagged 2 moved as one body. The undoped stacks' and crystalline oxides' values were calculated beforehand in our DFT code, with the same PAW files. A threshold shift is the vacuum step of a blank, which is the same stack with a layer of HfO₂, less this stack's. The learned potential is poor for open 4f shells, so it melted La in place of Pm, and only the DFT relaxation tells the two apart. There Pm is trivalent, with its 4f electrons held in the core, so their levels are left out of the gap.", "check_against_measurements": "This method missed its check: for six elements, differences between mean shifts were 0.32 V off, where 0.25 was allowed and predicting no change gives 0.44. That supports a large change's direction, and not its size. The other quantities are unchecked. No measured shift was compared for Pm.", "limits": "There is no silicon channel, gate metal or fixed charge, and the layer was put at the interface by hand. The potentials have no explicit long-range electrostatics. PET-MAD's energies favour large dipoles more than r²SCAN's do, so it probably exaggerates differences between layers. The slab's free faces can set its gap. The melt's height is fixed by an assumed volume for each oxide, which the added thickness mostly repeats.", "note": "This is one small glass. Its step scatters from glass to glass by 0.6 to 1.2 V, depending on the layer, so only the mean of many is a prediction. A state's shares are as our DFT code divides it among the atoms, and another division would give other shares.", "caution": "Some of these results are doubtful; see the notes after them.", "zero_of_the_shifts": "The blank only adds HfO₂ to HfO₂, which should shift nothing, yet its vacuum step lies 0.26 ± 0.05 V from that of the stack with no layer, for an unknown cause. So the zero of these shifts is unsure by about that much, and those from the blank were mostly more negative than the measured ones.", "threshold_shift_of_all_cells_V": {"mean": -0.532, "standard_error": 0.08, "cells": 127, "mean_from_the_stack_with_no_layer": -0.267}, "r2SCAN": {"vacuum_step_hafnia_less_silica_eV": -1.021, "slab_gap_eV": 3.951, "highest_filled_state_shares": {"Si": 0.0, "O": 0.94, "Hf": 0.0, "Pm": 0.05}, "lowest_empty_state_shares": {"Si": 0.0, "O": 0.4, "Hf": 0.6, "Pm": 0.0}, "threshold_shift_V": -0.763, "largest_force_left_eV_per_angstrom": 0.568, "dopants": {"Pm": {"effective_coordination_number": 5.17, "oxygen_bond_angstrom": 2.357, "share_of_its_oxygens_on_Si": 0.5, "share_of_its_oxygens_on_Hf": 0.43}}, "Si_O_Si_bridges": 44, "oxygens_on_one_Si": 9, "O_O_bonds": 0}, "structure_from_the_learned_potentials": {"cell_angstrom": [10.5, 10.5, 30.0], "elements": "Si Si Si O O Si O Si O O O O O Si O Si O Si O O O Si O O Si O O O O O Si Si Si O Si Si O Si O O O O Si O Si O O O O O Si Si O O O Si Si O O O Si O O Si O O O O O O O O O O Hf O Hf Hf Hf O O Hf O O O O O O Hf Hf O Hf Hf O O Hf Hf O O Hf Hf Hf O O O Hf O Hf O Hf Hf O O O O O Hf O O Hf O O O O O O O O O O Hf O O O O O Hf O O Hf O O O Hf Pm O O O Pm Pm Pm O O Pm Pm O Pm O O O O O O Pm", "tags": "01111111100001010101110111110010001100111110011111000000000100001001011121112222112112211221212212122121211122121112112211112121121122212122222111111111111111111111", "positions_angstrom": [[6.223, 4.49, 6.865], [6.051, 4.2, 9.932], [9.326, 1.706, 10.591], [5.026, 5.152, 12.588], [9.538, 7.411, 13.096], [1.037, 5.281, 11.491], [0.889, 4.899, 9.892], [0.622, 7.818, 12.765], [10.454, 4.727, 12.55], [4.187, 0.811, 6.214], [7.568, 8.087, 6.316], [6.368, 3.982, 8.393], [7.666, 4.291, 6.117], [5.312, 6.769, 12.767], [9.73, 7.758, 7.797], [3.921, 4.242, 11.739], [4.166, 2.169, 8.408], [7.597, 0.409, 12.563], [9.373, 4.705, 8.051], [10.491, 0.666, 10.338], [3.596, 2.706, 12.127], [3.543, 1.096, 11.879], [4.89, 8.663, 6.669], [1.292, 7.676, 14.22], [8.096, 7.914, 12.616], [6.866, 5.624, 10.232], [7.929, 7.767, 11.016], [7.044, 10.38, 11.129], [3.679, 10.112, 8.508], [10.27, 10.38, 7.525], [7.439, 0.116, 9.561], [9.988, 9.17, 8.538], [6.169, 7.696, 7.125], [6.127, 0.39, 8.69], [6.6, 7.221, 10.224], [4.7, 3.917, 15.856], [9.416, 6.224, 5.768], [9.2, 7.764, 6.262], [9.66, 3.264, 10.378], [2.531, 4.969, 12.0], [5.736, 2.713, 15.945], [0.642, 9.274, 12.004], [1.082, 10.005, 10.608], [8.571, 9.499, 9.216], [10.389, 3.931, 9.064], [5.351, 7.458, 11.253], [8.238, 1.5, 9.443], [6.659, 3.193, 10.993], [1.05, 6.898, 11.524], [8.041, 9.427, 13.223], [9.216, 4.729, 6.421], [3.746, 9.859, 6.888], [6.428, 7.874, 8.748], [5.076, 3.48, 6.259], [2.205, 9.547, 6.347], [0.645, 10.102, 6.191], [0.906, 2.618, 6.522], [0.977, 9.071, 9.159], [0.717, 1.18, 5.72], [4.454, 4.4, 10.208], [3.995, 2.358, 6.788], [5.842, 6.102, 6.827], [2.51, 2.918, 6.396], [4.596, 0.791, 9.171], [4.702, 0.882, 10.757], [0.59, 2.769, 8.142], [10.373, 3.712, 5.845], [2.348, 0.417, 10.974], [10.183, 8.895, 5.496], [4.434, 7.629, 13.768], [6.741, 1.017, 13.743], [6.95, 6.894, 13.242], [9.77, 4.755, 22.682], [6.653, 8.326, 18.356], [8.313, 4.765, 19.183], [1.041, 6.227, 20.774], [1.021, 0.62, 22.975], [6.27, 8.528, 24.072], [2.766, 3.282, 24.074], [6.27, 10.002, 22.682], [2.478, 3.933, 19.696], [9.619, 2.021, 20.361], [6.27, 2.03, 22.489], [10.187, 3.74, 19.475], [2.81, 9.118, 18.718], [4.518, 1.985, 24.447], [1.02, 1.99, 24.447], [4.405, 0.783, 20.874], [6.205, 1.666, 20.355], [9.77, 3.284, 24.074], [2.771, 10.005, 22.688], [9.848, 7.588, 20.344], [6.267, 3.281, 24.073], [9.758, 6.217, 18.844], [1.02, 7.238, 24.447], [9.773, 8.533, 24.076], [4.74, 9.394, 18.088], [2.77, 2.033, 22.488], [4.747, 8.548, 20.134], [4.52, 0.618, 22.973], [4.518, 5.867, 22.967], [8.063, 9.892, 18.722], [6.273, 7.279, 22.485], [4.531, 6.141, 20.889], [8.016, 1.986, 24.445], [1.018, 10.164, 18.79], [1.031, 10.158, 16.776], [2.882, 2.05, 20.301], [8.021, 7.236, 24.44], [1.019, 5.872, 22.971], [6.401, 7.37, 20.296], [1.016, 4.432, 24.5], [8.116, 4.386, 17.261], [6.219, 0.423, 18.775], [8.237, 3.872, 14.454], [4.518, 4.427, 24.495], [1.083, 5.224, 18.902], [1.027, 8.789, 20.455], [9.776, 2.035, 22.49], [2.771, 8.531, 24.074], [8.094, 10.17, 16.683], [4.831, 3.086, 19.951], [1.272, 5.456, 16.924], [8.026, 0.704, 20.837], [8.018, 4.428, 24.496], [8.103, 6.061, 20.859], [9.772, 10.005, 22.687], [8.068, 8.598, 20.432], [4.718, 7.989, 16.6], [6.269, 4.752, 22.682], [2.848, 7.742, 20.352], [6.336, 5.713, 18.999], [4.521, 7.234, 24.44], [2.769, 7.282, 22.487], [9.781, 7.284, 22.488], [1.01, 1.099, 20.77], [8.019, 5.867, 22.969], [9.66, 0.855, 18.775], [2.767, 4.755, 22.685], [8.02, 0.617, 22.974], [4.522, 9.675, 24.499], [8.018, 9.677, 24.499], [1.022, 9.681, 24.504], [4.339, 4.897, 19.278], [2.081, 1.738, 16.194], [2.288, 1.351, 18.544], [10.495, 2.646, 15.868], [9.854, 8.8, 18.481], [5.095, 9.941, 14.693], [10.19, 4.846, 15.283], [9.861, 8.855, 15.892], [3.219, 3.623, 15.266], [7.736, 3.05, 20.029], [3.158, 6.535, 15.698], [8.072, 4.334, 12.374], [4.356, 4.548, 17.358], [6.818, 6.415, 16.611], [2.876, 6.397, 18.856], [5.244, 5.346, 15.231], [8.877, 6.858, 15.858], [3.612, 0.391, 13.306], [8.781, 1.502, 12.132], [4.237, 0.146, 16.589], [7.949, 2.204, 16.014]]}, "structure_after_r2SCAN": {"cell_angstrom": [10.5, 10.5, 30.0], "elements": "Si Si Si O O Si O Si O O O O O Si O Si O Si O O O Si O O Si O O O O O Si Si Si O Si Si O Si O O O O Si O Si O O O O O Si Si O O O Si Si O O O Si O O Si O O O O O O O O O O Hf O Hf Hf Hf O O Hf O O O O O O Hf Hf O Hf Hf O O Hf Hf O O Hf Hf Hf O O O Hf O Hf O Hf Hf O O O O O Hf O O Hf O O O O O O O O O O Hf O O O O O Hf O O Hf O O O Hf Pm O O O Pm Pm Pm O O Pm Pm O Pm O O O O O O Pm", "tags": "01111111100001010101110111110010001100111110011111000000000100001001011121112222112112211221212212122121211122121112112211112121121122212122222111111111111111111111", "positions_angstrom": [[6.223, 4.49, 6.865], [6.11, 4.255, 9.922], [9.284, 1.745, 10.586], [5.108, 5.18, 12.425], [9.562, 7.393, 12.89], [1.136, 5.46, 11.31], [0.926, 4.947, 9.769], [0.633, 7.882, 12.597], [10.606, 4.909, 12.408], [4.187, 0.811, 6.214], [7.568, 8.087, 6.316], [6.368, 3.982, 8.393], [7.666, 4.291, 6.117], [5.272, 6.784, 12.949], [9.73, 7.758, 7.797], [3.947, 4.411, 11.58], [4.166, 2.169, 8.408], [7.608, 0.482, 12.509], [9.373, 4.705, 8.051], [10.406, 0.667, 10.317], [3.405, 2.908, 11.844], [3.382, 1.3, 11.731], [4.89, 8.663, 6.669], [1.261, 7.666, 14.06], [8.128, 8.064, 12.591], [6.943, 5.678, 10.169], [7.914, 7.809, 11.013], [7.058, 10.406, 11.098], [3.679, 10.112, 8.508], [10.27, 10.38, 7.525], [7.454, 0.134, 9.534], [9.988, 9.17, 8.538], [6.169, 7.696, 7.125], [6.127, 0.39, 8.69], [6.562, 7.258, 10.254], [4.895, 4.494, 15.35], [9.416, 6.224, 5.768], [9.2, 7.764, 6.262], [9.693, 3.293, 10.39], [2.65, 5.303, 11.797], [6.105, 3.545, 15.677], [0.704, 9.401, 11.997], [1.065, 10.071, 10.544], [8.571, 9.499, 9.216], [10.389, 3.931, 9.064], [5.371, 7.433, 11.311], [8.224, 1.54, 9.413], [6.776, 3.291, 10.986], [1.032, 7.074, 11.268], [8.332, 9.601, 13.137], [9.216, 4.729, 6.421], [3.746, 9.859, 6.888], [6.428, 7.874, 8.748], [5.076, 3.48, 6.259], [2.205, 9.547, 6.347], [0.645, 10.102, 6.191], [0.906, 2.618, 6.522], [0.977, 9.071, 9.159], [0.717, 1.18, 5.72], [4.511, 4.477, 10.064], [3.995, 2.358, 6.788], [5.842, 6.102, 6.827], [2.51, 2.918, 6.396], [4.596, 0.791, 9.171], [4.661, 0.92, 10.777], [0.59, 2.769, 8.142], [10.373, 3.712, 5.845], [2.295, 0.566, 10.755], [10.183, 8.895, 5.496], [4.198, 7.889, 13.497], [6.572, 0.968, 13.584], [6.915, 7.275, 13.357], [10.017, 5.397, 22.084], [6.932, 8.906, 17.777], [8.569, 5.373, 18.622], [1.309, 6.865, 20.215], [1.268, 1.262, 22.377], [6.517, 9.17, 23.474], [3.013, 3.923, 23.476], [6.517, 10.644, 22.085], [2.751, 4.561, 19.224], [9.873, 2.609, 19.78], [6.516, 2.671, 21.891], [10.43, 4.342, 18.972], [3.076, 9.772, 18.191], [4.765, 2.627, 23.849], [1.266, 2.632, 23.849], [4.644, 1.42, 20.276], [6.446, 2.288, 19.755], [10.016, 3.925, 23.476], [3.018, 10.647, 22.09], [10.097, 8.21, 19.759], [6.513, 3.922, 23.476], [10.031, 6.815, 18.304], [1.266, 7.88, 23.85], [10.02, 9.174, 23.478], [5.007, 10.022, 17.546], [3.017, 2.674, 21.891], [5.0, 9.142, 19.581], [4.766, 1.26, 22.376], [4.764, 6.508, 22.37], [8.314, 10.512, 18.195], [6.52, 7.92, 21.887], [4.761, 6.733, 20.279], [8.262, 2.627, 23.847], [1.26, 10.756, 18.148], [1.275, 10.623, 16.164], [3.109, 2.631, 19.649], [8.267, 7.877, 23.843], [1.266, 6.513, 22.373], [6.656, 7.981, 19.694], [1.262, 5.074, 23.903], [8.458, 4.989, 16.714], [6.474, 1.02, 18.211], [8.324, 4.373, 14.062], [4.765, 5.068, 23.897], [1.306, 5.773, 18.393], [1.258, 9.412, 19.852], [10.022, 2.676, 21.893], [3.017, 9.172, 23.476], [8.401, 10.87, 16.194], [5.082, 3.638, 19.132], [1.442, 5.829, 16.431], [8.272, 1.31, 20.24], [8.265, 5.069, 23.899], [8.329, 6.671, 20.273], [10.019, 10.646, 22.089], [8.312, 9.206, 19.884], [4.925, 8.557, 16.128], [6.516, 5.394, 22.084], [3.072, 8.363, 19.759], [6.578, 6.287, 18.397], [4.768, 7.875, 23.843], [3.015, 7.924, 21.889], [10.027, 7.926, 21.89], [1.271, 1.714, 20.186], [8.265, 6.509, 22.372], [9.922, 1.454, 18.2], [3.013, 5.396, 22.088], [8.266, 1.258, 22.376], [4.768, 10.317, 23.901], [8.265, 10.318, 23.902], [1.269, 10.322, 23.906], [4.573, 5.499, 18.693], [2.169, 2.227, 15.498], [2.438, 2.006, 17.882], [10.623, 3.185, 15.367], [10.076, 9.391, 17.904], [4.84, 10.086, 14.238], [10.205, 5.48, 14.92], [9.937, 9.434, 15.469], [3.506, 3.962, 14.781], [7.986, 3.637, 19.41], [3.236, 7.043, 15.505], [8.309, 4.629, 11.992], [4.472, 5.377, 16.721], [6.925, 6.972, 16.118], [3.065, 7.028, 18.224], [5.296, 5.986, 14.62], [8.941, 7.481, 15.518], [3.214, 0.774, 13.238], [8.769, 1.599, 12.133], [4.414, 0.7, 16.083], [8.236, 2.793, 15.662]]}, "notes_on_the_results": {"known_limit": "Where our DFT code holds a lanthanide's 4f shell in the core, it uses pslibrary's PAW files with an added f projector. That projector was set by agreement with VASP, so a repeat in VASP isn't wholly independent. "}, "run_times": ["melt and quench of 2 cells with the learned potential PET-MAD, 64 runs (164 atoms): 2,072 to 5,028 s each on 4 vCPUs (AMD EPYC, Intel Xeon).", "r²SCAN relaxation in our DFT code, 128 runs (164 atoms): 156 to 1,005 s each on 16 vCPUs (AMD EPYC, Intel Xeon).", "HSE06 single point in our DFT code, 4 runs (164 atoms): 430 to 716 s each on 16 vCPUs (AMD EPYC, Intel Xeon)."]}